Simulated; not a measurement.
{"step": "Ir(hfac)(CO)2* → Ir(CF3C(O)CC(CF3)O)(CO)2* + H*", "covered_by": "Zn*, 25 in the cell, or 15.5 a nm²", "abbreviations": {"hfac": "hexafluoroacetylacetonate, C5HO2F6"}, "face": "Ir(111)", "about": "Part of a network of reactions for the thermal atomic layer deposition of Ir on itself. The slab was cut from the crystal at rev-vdW-DF2's lattice (a = 3.859 Å), and is 11.1 Å thick, with its lowest 67% of atoms held. In rev-vdW-DF2's tests of this slab with Cl, CO and an adatom, a finer k-mesh than the energies' moved an energy of adsorption by up to 0.02 eV (1.0%), a wider cell (where the site was the same) by 0.05 eV (2.3%), and more held layers by 0.06 eV (2.9%), where the percentages are of those energies' mean size.", "method": "Plane-wave PAW DFT in our DFT code. rev-vdW-DF2 made the structures and vibrations, from starts that learned potentials proposed, and r²SCAN+rVV10, optB88-vdW and RPBE are single points on those structures. optB88-vdW is close kin to rev-vdW-DF2, so their agreement shows little. RPBE has no dispersion, so it binds large fragments too weakly, to the slab and to each other. A star marks what is adsorbed. Energies are electronic, with no zero-point energy unless they say so. PET-MAD ran with D3 dispersion. The slab is Ir150, with its lowest 100 atoms held, in a cell of 1.61 nm² by 32.5 Å, with a dipole correction. Its k-mesh is 2×2 shifted for structures and 3×3 shifted for energies, which are extrapolated from a Gaussian smearing of 0.2 eV. Each energy had a search for lower electronic states. rev-vdW-DF2's also tested for a magnet, and the other methods have spin only where it found one. In a bond or a structure the slab's atoms are marked (s) and the layer's (l), and z is from the slab's highest atom under the layer alone. Atoms count as bonded within 1.22 times the sum of their covalent radii plus 0.1 Å, and hollows of different stacking aren't told apart. Wavenumbers are with the slab held still, so by the reduced mass the stretch of a bond to one of its atoms is too low, by up to about half where that atom is much the lighter. The layer is held still too, so the stretch of a heavy atom's bond to one of its light atoms can be several times too low. The layer serves as the surface. Its atoms stay near their places in the lowest arrangement found in which all touch the slab, and none of the slab's moves by over about 1.8 Å. Each energy is taken against that layer alone. Whatever the equation names is added to the whole layer. Whether such a layer would form, or last at a process's temperature, isn't tested here. Each reactant and product is at its lowest found, in a cell of its own with the whole layer.", "the_layer_alone_in_rev-vdW-DF2": {"copies_by_their_bonds": {"Zn to 3 Ir": 25}, "contacts_of_bonding_length_between_copies": {"Zn–Zn": 75}}, "search": "The learned potential PET-MAD began 18 scans and 40 guesses with the bonds half made, and refined the lowest. DFT tried 1 of its lowest paths, and a lower one may exist. Moves between sites are taken to be faster than the step.", "known_errors": ["Against 15 barriers of small molecules on Ru, Rh, Ir and NiAl, derived from measurements (three are those of functionals that match molecular beams, one of them RPBE), the mean absolute error was 0.41 eV (46% of the mean size) in rev-vdW-DF2, 0.50 (55%) in r²SCAN+rVV10, 0.35 (39%) in optB88-vdW and 0.16 (18%) in RPBE. On average rev-vdW-DF2 put the 7 from the gas 0.56 eV (77%) too low, the 5 splittings on the surface 0.29 eV (31%) too low and the 3 recombinations 0.28 eV (22%) too high. In rev-vdW-DF2, 29 differences between them of over 0.2 eV (0.87 on average) were 58% off, and 86% had the right sign. So rev-vdW-DF2 missed our pass mark (0.2 eV and 25%, with differences under 50% off and 85% right in sign). RPBE met it. Trends between faces are barely tested. No measured case had a halogen, a precursor or a large ligand, or was on Mo or a silicide.", "In all 26 whole reactions that were checked against tabulated enthalpies (of metal halides, carbonyls and RuO₄), all four methods put the way from the gaseous precursor to the film too far uphill, by a mean 1.6 to 1.9 eV a molecule (47% to 57% of the mean size). Their spread doesn't show this error, and how it's shared among the steps is unknown.", "That check is of clean faces. Among spectators only two values were checked, water's binding among O on Ru and CO's barrier to burning among O on Rh (with 0.44 of a layer, against the measured 0.5), and the mean absolute error was 0.18 eV (20% of the mean size) in rev-vdW-DF2, 0.33 (37%) in r²SCAN+rVV10, 0.18 (21%) in optB88-vdW and 0.27 (30%) in RPBE. These are too few for a pass.", "A lower arrangement may exist. A fragment that is no step's reactant has seldom had such a start.", "Of 161 random states and tops on covered faces, a search twice as long from another seed found one lower by over 0.1 eV for 29 (18%), by 1.12 eV at most, and only a higher one for 25. It found one for 1 of the 2 that had none.", "In 14 random cases with no spin in the narrower cells, VASP's r²SCAN+rVV10 gave the saddles' heights over their two ends within 0.008 eV of this program's on average (1.0% of their mean size), and 0.04 eV at worst."], "outcome": "The top is a saddle that was converged on DFT's forces, with a negative curvature along its mode. DFT relaxations from its two sides gave the structures before and after it. Those could stop at 0.05 eV/Å, so either may be a shelf and no true minimum.", "top_above_the_reactants_eV": {"covered": {"rev-vdW-DF2": 2.26, "r²SCAN+rVV10": 2.28, "optB88-vdW": 2.34, "RPBE": 2.33, "range": "0.08 eV, 3% of their mean size (0.08 eV without RPBE)"}, "clean": {"rev-vdW-DF2": 1.06, "r²SCAN+rVV10": 1.05, "optB88-vdW": 1.18, "RPBE": 1.0}}, "top_above_the_free_molecule_eV": {"covered": {"rev-vdW-DF2": 1.16, "r²SCAN+rVV10": 0.58, "optB88-vdW": 1.02, "RPBE": 3.45, "range": "2.87 eV, 185% of their mean size (0.58 eV without RPBE)", "signs": "agree"}, "clean": {"rev-vdW-DF2": -1.79, "r²SCAN+rVV10": -2.57, "optB88-vdW": -1.66, "RPBE": 0.93}}, "rise_of_the_top_from_the_clean_face_eV": {"rev-vdW-DF2": 2.95, "r²SCAN+rVV10": 3.15, "optB88-vdW": 2.68, "RPBE": 2.52, "range": "0.63 eV, 22% of their mean size (0.47 eV without RPBE)", "signs": "agree"}, "rates": {"about": "By transition-state theory, at kT/h over the highest in free energy of the top and the two sides, with no tunnelling, diffusion or count of equivalent paths. Where two fragments meet, a constant is per site, and is to be multiplied by both coverages. The adsorbate's atoms vibrate harmonically on a rigid slab, with imaginary modes and those under 50 cm⁻¹ raised to that, which understates the entropy of what is loosely bound. They leave out the layer's own vibrations and the entropy of its arrangements. The products apart have no energy here, so no rise to them is counted.", "°C": [200, 300, 400], "forward": {"rev-vdW-DF2_zero_point_change_to_the_top_eV": -0.24, "rev-vdW-DF2_prefactor_over_the_top_at_300_°C_per_s": "5.2e+13", "log10_rate_constant_per_s": {"rev-vdW-DF2": [-7.9, -4.0, -1.3], "r²SCAN+rVV10": [-8.1, -4.2, -1.4], "optB88-vdW": [-8.8, -4.8, -1.9], "RPBE": [-8.6, -4.6, -1.8], "range": [0.9, 0.8, 0.6], "range_without_RPBE": [0.9, 0.8, 0.6]}}, "from_the_gas": {"about": "Of an ideal gas that is trapped at every collision, and then either leaves or takes this step, on 15 sites a nm².", "collisions_per_site_and_s_at_10_Pa": [3800.0, 3400.0, 3200.0], "log10_chance_per_collision": {"rev-vdW-DF2": [-14.8, -12.9, -11.5], "r²SCAN+rVV10": [-8.6, -7.8, -7.2], "optB88-vdW": [-13.3, -11.7, -10.5], "RPBE": [-39.2, -33.1, -28.7], "range": [30.6, 25.3, 21.5], "range_without_RPBE": [6.2, 5.1, 4.3]}}}, "in_rev-vdW-DF2": {"apart": {"Ir(hfac)(CO)2*": "Ir to 3 Zn; O to 3 Zn"}, "along_the_path": {"before": {"eV_against_the_top_on_the_structures_mesh": -2.13, "parting_C8–H9_Å": 1.1, "bonded": "Ir to 3 Zn; C to 1 Zn; O to 2 Zn"}, "top": {"eV_against_the_top_on_the_structures_mesh": 0.0, "parting_C8–H9_Å": 1.92, "bonded": "Ir to 3 Zn; C to 1 Zn; H to 1 Zn; O to 2 Zn"}, "after": {"eV_against_the_top_on_the_structures_mesh": -1.49, "parting_C8–H9_Å": 4.08, "bonded": "Ir to 3 Zn; O to 1 Zn (×2); C to 1 Zn; H to 2 Zn"}}, "at_the_top": {"bonds_to_the_slab_Å": {"Ir1–Zn(l)": [2.7, 2.74, 2.84], "C8–Zn(l)": [2.06], "H9–Zn(l)": [1.74], "O11–Zn(l)": [2.01, 2.08]}, "own_bonds_Å": {"Ir1–C2": 1.89, "C2–O3": 1.15, "Ir1–C4": 1.88, "C4–O5": 1.16, "O6–C7": 1.25, "C7–C8": 1.44, "Ir1–C10": 2.29, "C8–C10": 1.44, "C10–O11": 1.39, "C10–C12": 1.53, "C12–F13": 1.36, "C12–F14": 1.35, "C12–F15": 1.35, "C7–C16": 1.54, "C16–F17": 1.35, "C16–F18": 1.35, "C16–F19": 1.35}, "bader_charge_e": -1.64, "bader_charges_e": {"Ir1": 0.28, "C2": 0.97, "O3": -1.1, "C4": 0.91, "O5": -1.11, "O6": -1.02, "C7": 0.88, "C8": -0.3, "C10": 0.43, "O11": -1.12, "C12": 1.75, "F13": -0.62, "F14": -0.63, "F15": -0.63, "C16": 1.77, "F17": -0.61, "F18": -0.63, "F19": -0.65}, "work_function_eV": {"the_layer_alone": 4.69, "with_it": 5.24}, "wavenumbers_cm-1": "669i 25 28 35 40 53 55 59 66 75 81 90 100 103 110 124 155 185 226 241 274 296 325 366 385 396 399 435 452 465 467 487 500 504 512 533 551 581 603 667 676 716 768 816 957 1006 1068 1078 1090 1111 1127 1166 1229 1334 1488 1962 2008", "structure_Å": "Ir1 0.00 0.00 4.45; C2 1.26 1.03 5.41; O3 1.98 1.79 5.90; C4 -1.42 1.18 4.79; O5 -2.26 1.85 5.23; O6 -1.33 -1.76 5.51; C7 -0.69 -2.76 5.12; C8 0.36 -2.61 4.16; H9 1.28 -4.17 3.54; C10 1.47 -1.75 4.47; O11 2.43 -1.59 3.48; C12 2.20 -2.00 5.81; F13 2.87 -3.18 5.75; F14 3.11 -1.04 6.07; F15 1.35 -2.07 6.86; C16 -1.15 -4.11 5.71; F17 -0.86 -4.14 7.03; F18 -2.49 -4.27 5.57; F19 -0.55 -5.18 5.13; Zn(l) 0.04 1.83 2.27; Zn(l) -1.44 -0.53 2.23; Zn(l) 1.38 -0.41 2.12; Zn(l) -0.11 -2.91 2.17; Zn(l) 1.39 -5.31 2.24; Zn(l) 2.82 -3.06 2.16"}}, "notes": ["Ir(hfac)(CO)2* is bound differently on the clean face (Ir to 3 Ir; C to 1 Ir (×4)), so the two faces' values are of unlike states.", "Ir(hfac)(CO)2* is taken as it lands from the gas, with no full bond from its Ir to the slab. A form with one may be much lower, and may be the one in which it lands on another face.", "In RPBE the reactant lies above the free molecule at this structure, so barriers and rates from that state mean little there."], "run_times": ["a search for a fragment's layers with the learned potential PET-MAD (179 atoms): 5,122 s on 16 vCPUs (AMD EPYC).", "anneals by molecular dynamics, and relaxations with a learned potential, and not DFT (175 atoms): 144 s on one shared H100.", "relaxations with a learned potential, and not DFT (175 atoms): 4 s on one shared H100.", "rev-vdW-DF2 relaxation of a slab in our DFT code, 2 runs (175 atoms): 151 to 372 s each on 16 vCPUs (AMD EPYC, Intel Xeon).", "a run of our DFT code that needed more memory, 3 runs (175 to 194 atoms): 313 to 1,212 s each on 16 vCPUs (AMD EPYC, Intel Xeon).", "rev-vdW-DF2 single point on a slab in our DFT code, with a search for lower electronic states, 3 runs (175 to 194 atoms): 772 to 1,056 s each on 32 vCPUs (AMD EPYC).", "a search for a fragment's poses with the learned potential PET-MAD (194 atoms): 2,904 s on 16 vCPUs (AMD EPYC).", "a search for a step's saddles with the learned potential PET-MAD (194 atoms): 3,872 s on 16 vCPUs (AMD EPYC).", "rev-vdW-DF2 search for a saddle and its ends in our DFT code, with the learned potential PET-MAD choosing the steps (194 atoms): 4,975 s on 16 vCPUs (Intel Xeon).", "r²SCAN+rVV10 single point on a slab in our DFT code, with a search for lower electronic states, 2 runs (175 to 194 atoms): 1,300 to 1,316 s each on 16 vCPUs (AMD EPYC, Intel Xeon).", "optB88-vdW single point on a slab in our DFT code, with a search for lower electronic states, 2 runs (175 to 194 atoms): 330 to 674 s each on 16 vCPUs (AMD EPYC, Intel Xeon).", "RPBE single point on a slab in our DFT code, with a search for lower electronic states, 2 runs (175 to 194 atoms): 274 to 680 s each on 16 vCPUs (AMD EPYC, Intel Xeon).", "rev-vdW-DF2 single point on a slab in our DFT code, with a search for lower electronic states (175 atoms): 173 s on 16 vCPUs (Intel Xeon).", "rev-vdW-DF2 force constants of an adsorbate by finite differences in our DFT code, 4 runs (194 atoms): 1,733 to 6,888 s each on 16 vCPUs (AMD EPYC, Intel Xeon)."]}